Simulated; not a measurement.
{"material": "amorphous SiO₂/largely crystalline HfO₂ with an oxide layer of Ac, at 3.6×10¹⁴ cations/cm²", "family": "thinner and thicker dipole layers between amorphous silica and largely crystalline hafnia", "design": {"dopant": "Ac", "codopant": null, "share": 50, "cations": 4}, "added_cations_1e14_per_cm2": {"Ac": 3.63}, "method": "Learned potentials made this structure. NEP89 quenched the two films, and PET-MAD relaxed them, and then, with every mass set to 25 u, melted the middle of the stack at 5000 K, held it at 3200 K for 4.5 ps, cooled it to 1400 K in 9 ps and then to 100 K, and relaxed it. r²SCAN at 500 eV (PAW, Γ point, dipole correction) then relaxed it for up to 12 steps, towards 0.12 eV/Å. Atoms tagged 0 stayed where the potentials put them, and those tagged 2 moved as one body. The undoped stacks' and crystalline oxides' values were calculated beforehand in the DFT code, with the same PAW files. A threshold shift is the vacuum step of a blank, which is the same stack with a layer of HfO₂, less this stack's. The blank's layer has as many cations as this one. What HSE06 adds to the blank is taken from a blank with eight. No cell was tested for whether bonds still join the silica to the hafnia.", "check_against_measurements": "At this dose the method failed its check. With La, Al and Y, mean shifts from the blank were 0.165 V off, where predicting no shift gives 0.166, though the three came out in the measured order. From the stack with no layer, which wasn't the check's zero, they were 0.05 V off. The measured values were interpolated or scaled from other doses, and the other elements and quantities are unchecked at this one. No measured shift was compared for Ac.", "limits": "There is no silicon channel, gate metal or fixed charge, and the layer was put at the interface by hand. The potentials have no explicit long-range electrostatics. PET-MAD's energies favour large dipoles more than r²SCAN's do, so it probably exaggerates differences between layers. The slab's free faces can set its gap. The melt's height is fixed by an assumed volume for each oxide, which the added thickness mostly repeats.", "note": "This is one small glass. Its step scatters from glass to glass by 0.6 to 1.2 V, depending on the layer, so only the mean of many is a prediction. A state's shares are as the DFT code divides it among the atoms, and another division would give other shares.", "zero_of_the_shifts": "The blank only adds HfO₂ to HfO₂, which should shift nothing, yet its vacuum step lies 0.21 ± 0.05 V from that of the stack with no layer, for an unknown cause. So the zero of these shifts is unsure by about that much, and those from the blank were mostly more negative than the measured ones.", "threshold_shift_of_all_cells_V": {"mean": -0.321, "standard_error": 0.074, "cells": 128, "mean_from_the_stack_with_no_layer": -0.108}, "r2SCAN": {"vacuum_step_hafnia_less_silica_eV": -1.161, "slab_gap_eV": 3.883, "highest_filled_state_shares": {"O": 0.93, "Si": 0.01, "Hf": 0.03, "Ac": 0.03}, "lowest_empty_state_shares": {"O": 0.4, "Si": 0.0, "Hf": 0.6, "Ac": 0.0}, "threshold_shift_V": -0.919, "largest_force_left_eV_per_angstrom": 0.094, "dopants": {"Ac": {"effective_coordination_number": 5.45, "oxygen_bond_angstrom": 2.524, "share_of_its_oxygens_on_Si": 0.55, "share_of_its_oxygens_on_Hf": 0.55}}, "Si_O_Si_bridges": 42, "oxygens_on_one_Si": 11, "O_O_bonds": 0}, "structure_from_the_learned_potentials": {"cell_angstrom": [10.5, 10.5, 28.0], "elements": "O O O O O Si O Si O O O O Si O Si O Si O Si O O O O Si O Si Si Si O Si O O O Si O Si Si O Si Si O O Si O O Si O Si O O O O O O O Si Si O O O O Si O O O O O O Si O O Si O Hf O O O O Hf Hf O O Hf O O Hf O O Hf O Hf O O O O O Hf O Hf O O O O O O O Hf O O O Hf Hf Hf O O Hf O Hf Hf O O O Hf Hf Hf O O O O O O Hf Hf Hf O O Hf O O O O O O Hf Ac Ac O O O Ac O O O Ac", "tags": "0001011101010110011000000001011011100000001011011100110001011111101111011222212112112211212122221211222212212112211212122211112221121112111112121111111111", "positions_angstrom": [[1.98, 3.914, 7.81], [7.871, 2.614, 7.928], [5.545, 5.747, 6.432], [3.931, 6.923, 11.395], [4.013, 0.08, 5.851], [1.224, 1.425, 12.106], [3.559, 4.462, 10.626], [0.421, 4.575, 11.611], [9.98, 6.447, 5.05], [8.219, 3.226, 10.463], [4.756, 4.007, 8.199], [7.12, 0.939, 11.332], [0.583, 4.335, 8.539], [7.358, 9.814, 9.249], [3.385, 8.666, 11.612], [0.914, 9.46, 8.789], [7.845, 2.907, 6.313], [0.58, 2.962, 11.968], [2.124, 10.375, 9.415], [8.814, 4.104, 5.791], [8.344, 1.584, 5.477], [6.611, 7.559, 8.109], [1.002, 4.284, 5.396], [5.262, 9.753, 6.468], [1.362, 9.98, 6.275], [8.335, 0.04, 5.999], [10.143, 5.045, 5.89], [9.474, 9.718, 12.983], [5.351, 8.254, 5.844], [3.408, 5.078, 14.786], [0.009, 0.514, 12.812], [2.798, 0.661, 8.103], [9.674, 5.145, 12.41], [8.157, 10.471, 10.466], [7.064, 2.964, 12.934], [9.176, 7.733, 5.688], [5.084, 4.227, 6.63], [10.095, 8.07, 6.985], [2.203, 3.553, 6.222], [0.196, 9.522, 7.34], [6.27, 3.27, 6.062], [4.989, 9.603, 8.055], [7.022, 2.614, 11.38], [9.394, 0.018, 7.255], [9.194, 0.969, 9.771], [4.96, 4.217, 9.802], [2.123, 1.965, 5.917], [3.241, 5.437, 11.883], [8.902, 9.428, 11.438], [5.818, 5.563, 10.143], [6.756, 10.362, 6.339], [8.835, 9.25, 5.07], [2.134, 8.492, 12.535], [4.637, 9.311, 12.314], [10.26, 2.956, 8.712], [2.582, 0.539, 6.504], [6.294, 7.138, 6.561], [3.104, 9.294, 10.135], [7.734, 7.048, 5.88], [4.021, 5.19, 13.262], [5.722, 8.227, 10.336], [5.675, 6.843, 11.13], [6.576, 6.802, 12.414], [1.696, 5.395, 12.245], [1.626, 0.89, 10.605], [10.331, 5.324, 7.493], [5.652, 2.965, 10.563], [0.602, 4.937, 10.03], [8.858, 2.434, 9.191], [2.568, 3.697, 14.844], [3.7, 4.014, 5.813], [6.129, 8.842, 8.932], [1.682, 7.433, 19.196], [1.721, 7.327, 21.422], [5.219, 0.644, 22.95], [10.471, 0.957, 21.124], [5.218, 3.451, 22.888], [6.656, 7.283, 17.12], [8.722, 2.077, 21.417], [3.31, 1.699, 15.122], [8.139, 9.847, 13.862], [1.719, 0.644, 22.945], [3.652, 3.409, 18.765], [10.099, 10.416, 17.713], [5.222, 8.704, 22.896], [5.222, 7.328, 21.427], [4.744, 5.24, 15.71], [8.414, 4.612, 15.023], [3.472, 9.993, 22.522], [3.432, 7.672, 17.139], [10.472, 9.995, 22.52], [7.091, 2.779, 17.081], [3.47, 0.958, 21.13], [8.721, 5.892, 22.947], [5.216, 5.89, 22.95], [6.975, 8.736, 20.945], [1.612, 0.984, 17.763], [10.47, 6.21, 21.128], [8.537, 1.178, 17.333], [5.451, 4.847, 18.661], [1.719, 5.891, 22.943], [3.47, 6.211, 21.127], [1.717, 3.451, 22.883], [6.97, 6.212, 21.135], [7.271, 10.202, 17.772], [3.464, 3.481, 20.933], [10.468, 4.74, 22.512], [5.117, 7.811, 19.207], [10.47, 8.731, 20.942], [10.335, 2.384, 17.281], [10.224, 3.713, 18.798], [3.467, 4.741, 22.514], [5.219, 2.076, 21.421], [2.288, 6.22, 15.219], [0.535, 7.984, 16.908], [6.972, 9.994, 22.526], [5.274, 2.342, 19.329], [1.719, 2.076, 21.414], [7.007, 8.49, 18.645], [1.724, 8.702, 22.891], [8.719, 3.452, 22.886], [10.466, 3.482, 20.929], [1.691, 6.364, 17.222], [4.945, 6.317, 17.412], [0.04, 8.752, 18.744], [1.566, 10.02, 19.255], [6.969, 3.485, 20.935], [6.971, 0.962, 21.136], [8.722, 8.703, 22.899], [8.666, 2.174, 19.215], [3.325, 10.369, 17.6], [6.969, 4.742, 22.519], [6.982, 3.623, 18.888], [3.262, 8.876, 18.809], [8.782, 7.815, 19.23], [8.725, 0.645, 22.947], [7.099, 3.108, 15.04], [1.717, 2.516, 19.246], [3.093, 5.221, 18.11], [8.602, 4.778, 18.888], [3.162, 2.392, 17.121], [3.479, 8.734, 20.94], [5.275, 2.199, 14.834], [8.722, 7.33, 21.428], [0.103, 3.288, 15.075], [1.922, 8.97, 14.814], [8.537, 1.756, 15.298], [3.908, 10.314, 14.86], [10.199, 8.429, 13.632], [5.933, 0.073, 13.638], [0.413, 4.866, 17.263], [1.44, 0.925, 15.703], [2.426, 1.498, 13.164], [8.5, 6.636, 13.764]]}, "structure_after_r2SCAN": {"cell_angstrom": [10.5, 10.5, 28.0], "elements": "O O O O O Si O Si O O O O Si O Si O Si O Si O O O O Si O Si Si Si O Si O O O Si O Si Si O Si Si O O Si O O Si O Si O O O O O O O Si Si O O O O Si O O O O O O Si O O Si O Hf O O O O Hf Hf O O Hf O O Hf O O Hf O Hf O O O O O Hf O Hf O O O O O O O Hf O O O Hf Hf Hf O O Hf O Hf Hf O O O Hf Hf Hf O O O O O O Hf Hf Hf O O Hf O O O O O O Hf Ac Ac O O O Ac O O O Ac", "tags": "0001011101010110011000000001011011100000001011011100110001011111101111011222212112112211212122221211222212212112211212122211112221121112111112121111111111", "positions_angstrom": [[1.98, 3.914, 7.81], [7.871, 2.614, 7.928], [5.545, 5.747, 6.432], [3.956, 7.01, 11.334], [4.013, 0.08, 5.851], [1.106, 1.477, 12.005], [3.539, 4.547, 10.61], [0.396, 4.67, 11.586], [9.98, 6.447, 5.05], [8.188, 3.26, 10.458], [4.756, 4.007, 8.199], [7.071, 0.977, 11.294], [0.583, 4.335, 8.539], [7.341, 9.888, 9.162], [3.436, 8.756, 11.626], [0.914, 9.46, 8.789], [7.845, 2.907, 6.313], [0.609, 3.053, 11.859], [2.116, 10.387, 9.41], [8.814, 4.104, 5.791], [8.344, 1.584, 5.477], [6.611, 7.559, 8.109], [1.002, 4.284, 5.396], [5.262, 9.753, 6.468], [1.362, 9.98, 6.275], [8.335, 0.04, 5.999], [10.143, 5.045, 5.89], [9.372, 9.808, 12.89], [5.351, 8.254, 5.844], [2.995, 5.171, 14.696], [-0.236, 0.715, 12.68], [2.798, 0.661, 8.103], [9.695, 5.087, 12.546], [8.098, 10.514, 10.422], [6.912, 3.022, 12.868], [9.176, 7.733, 5.688], [5.084, 4.227, 6.63], [10.095, 8.07, 6.985], [2.203, 3.553, 6.222], [0.196, 9.522, 7.34], [6.27, 3.27, 6.062], [4.989, 9.603, 8.055], [6.955, 2.644, 11.331], [9.394, 0.018, 7.255], [9.176, 0.999, 9.772], [4.931, 4.266, 9.789], [2.123, 1.965, 5.917], [3.188, 5.575, 11.818], [8.82, 9.439, 11.364], [5.809, 5.607, 10.077], [6.756, 10.362, 6.339], [8.835, 9.25, 5.07], [2.17, 8.542, 12.507], [4.695, 9.367, 12.342], [10.26, 2.956, 8.712], [2.582, 0.539, 6.504], [6.294, 7.138, 6.561], [3.153, 9.382, 10.144], [7.734, 7.048, 5.88], [3.817, 5.33, 13.27], [5.827, 8.269, 10.358], [5.684, 6.865, 11.101], [6.529, 6.715, 12.408], [1.63, 5.614, 12.071], [1.538, 0.914, 10.537], [10.331, 5.324, 7.493], [5.602, 2.984, 10.498], [0.488, 5.0, 9.991], [8.849, 2.462, 9.2], [2.137, 3.803, 14.628], [3.7, 4.014, 5.813], [6.145, 8.859, 8.923], [1.142, 7.66, 19.04], [1.16, 7.562, 21.26], [4.657, 0.879, 22.788], [9.909, 1.192, 20.961], [4.656, 3.686, 22.726], [6.121, 7.507, 16.978], [8.16, 2.312, 21.255], [3.006, 1.854, 15.039], [8.045, 9.805, 13.797], [1.157, 0.879, 22.783], [3.117, 3.649, 18.62], [9.567, 10.625, 17.536], [4.661, 8.939, 22.734], [4.66, 7.563, 21.264], [4.267, 5.31, 15.72], [8.092, 4.752, 14.918], [2.91, 10.228, 22.359], [2.92, 7.902, 16.978], [9.911, 10.23, 22.357], [6.584, 3.013, 16.936], [2.909, 1.194, 20.968], [8.16, 6.127, 22.785], [4.655, 6.126, 22.787], [6.413, 8.971, 20.782], [1.079, 1.207, 17.578], [9.909, 6.446, 20.965], [8.015, 1.383, 17.184], [4.932, 5.078, 18.561], [1.158, 6.126, 22.781], [2.909, 6.446, 20.965], [1.156, 3.686, 22.72], [6.409, 6.447, 20.972], [6.736, 10.418, 17.631], [2.903, 3.716, 20.77], [9.907, 4.975, 22.35], [4.574, 8.025, 19.068], [9.909, 8.966, 20.779], [9.801, 2.586, 17.061], [9.691, 3.897, 18.609], [2.905, 4.976, 22.351], [4.658, 2.312, 21.258], [1.882, 6.316, 15.121], [0.003, 8.153, 16.747], [6.41, 10.229, 22.363], [4.723, 2.565, 19.18], [1.158, 2.311, 21.252], [6.464, 8.711, 18.491], [1.162, 8.937, 22.729], [8.158, 3.688, 22.724], [9.904, 3.717, 20.767], [1.175, 6.55, 17.072], [4.421, 6.532, 17.308], [-0.504, 8.956, 18.543], [1.013, 10.235, 19.064], [6.407, 3.72, 20.772], [6.409, 1.197, 20.974], [8.161, 8.938, 22.737], [8.118, 2.372, 19.065], [2.804, 10.586, 17.449], [6.407, 4.977, 22.356], [6.456, 3.848, 18.731], [2.72, 9.098, 18.653], [8.232, 8.048, 19.074], [8.164, 0.88, 22.785], [6.638, 3.401, 14.936], [1.161, 2.735, 19.086], [2.587, 5.487, 18.036], [8.071, 4.979, 18.74], [2.674, 2.616, 16.996], [2.918, 8.97, 20.778], [4.854, 2.529, 14.602], [8.16, 7.565, 21.265], [-0.371, 3.205, 14.666], [1.813, 9.13, 14.764], [7.887, 1.834, 15.16], [3.779, 10.541, 14.905], [10.216, 8.584, 13.487], [5.859, 0.282, 13.724], [-0.075, 5.086, 17.204], [1.048, 1.086, 15.534], [2.262, 1.43, 13.094], [8.457, 6.832, 13.755]]}, "run_times": ["melt and quench of 2 cells with the learned potential PET-MAD, 64 runs (154 atoms): 1,925 to 4,629 s each on 4 vCPUs (AMD EPYC, Intel Xeon).", "r²SCAN relaxation, 128 runs (154 atoms): 229 to 1,231 s each on 16 vCPUs (AMD EPYC, Intel Xeon).", "HSE06 single point, 4 runs (154 atoms): 626 to 1,275 s each on 16 vCPUs (AMD EPYC)."]}